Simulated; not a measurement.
{"formula": "Lu3BiO3", "space_group": "C2/m", "property": "relaxed structure and formation energy", "method": {"name": "r²SCAN", "program": "our DFT code", "known_error": "On oxides and halides in our tests, it missed measured formation enthalpies by 0.07 eV per atom and volumes by 1% on average. Its competing phases and elements may have used any of our builds. Put on one zero, their energies agreed within 0.13 meV per atom in nine of ten, but about one magnetic run in fifty ended in another state."}, "notes": ["A learned potential took the relaxation's first steps, and DFT finished it. No distortion of lower symmetry was looked for, except any that an order of spins or orbitals brings, so the crystal may be unstable against one.", "The values with spin–orbit coupling rest on a further run, with no atom moved. All the others leave it out. In our tests on six compounds, our DFT code and VASP differed by 0.01 eV per atom on average in the coupling's effect on the formation energy.", "The hull is built from a list of measured and predicted phases of these elements, in the same method. Most of those were relaxed by a learned potential and then loosely by DFT, which in a few left the potential's cell as it was.", "Without spin–orbit coupling, which lowers free atoms of Tl, Pb, Bi and Po, the cohesive energy is too high.", "A label such as Lu1 counts that element's sites, in the structure's order.", "The formation energy is relative to hcp Lu (ferromagnetic in r²SCAN, unlike the real metal; the moments lower that metal by about 25 meV per Lu atom), rhombohedral Bi and O₂ molecules.", "Our list of phases has no other structure of this formula, so none was compared."], "caution": "Some of these results are doubtful; see the notes after them.", "values": {"formation_energy_eV_per_atom": -2.973, "energy_above_hull_meV_per_atom": 45, "cohesive_energy_eV_per_atom": 6.37, "band_gap_eV": 0.28, "gap_is_direct": false, "least_direct_gap_eV": 0.71, "density_g_per_cm3": 10.52, "volume_Å3_per_atom": 17.63, "magnetic_order": "none", "formation_energy_with_spin_orbit_eV_per_atom": -2.959, "band_gap_with_spin_orbit_eV": 0.27, "least_direct_gap_with_spin_orbit_eV": 0.61, "dimensions_of_bonding": 3, "is_polar": false, "nearest_neighbours_Å": {"Lu–O": 2.16, "Lu–Bi": 3.14}, "neighbours": {"Lu1": "4 O (2 at 2.19, 1 at 2.21 and 1 at 2.64 Å) and 4 Bi (2 at 3.31 and 2 at 3.37 Å)", "Lu2": "4 O (1 at 2.16, 2 at 2.21 and 1 at 2.37 Å) and 2 Bi at 3.14 Å [LuO₄, with angles of 84, 98, 118 and 175°]", "Lu3": "4 O (1 at 2.16, 2 at 2.20 and 1 at 2.24 Å) and 2 Bi at 3.20 Å [LuO₄, with angles of 86, 101, 119 and 167°]", "Bi": "8 Lu at 3.14 to 3.37 Å", "O1": "4 Lu (1 at 2.16, 2 at 2.20 and 1 at 2.64 Å)", "O2": "4 Lu (1 at 2.16, 2 at 2.19 and 1 at 2.21 Å)", "O3": "4 Lu (2 at 2.21, 1 at 2.24 and 1 at 2.37 Å)"}, "shortest_distances_of_other_pairs_Å": {"Lu–Lu": 3.41, "Bi–Bi": 3.8}, "lowest_mixture_of_other_formulas": [{"formula": "Lu2O3", "space_group": "Ia-3", "share_of_atoms": 0.714, "formation_energy_eV_per_atom": -3.86, "structure_is_from": "the Materials Project"}, {"formula": "LuBi", "space_group": "Fm-3m", "share_of_atoms": 0.286, "formation_energy_eV_per_atom": -0.913, "structure_is_from": "the Materials Project"}], "energy_above_that_mixture_meV_per_atom": 45}, "structure": {"cell": {"a": 12.823, "b": 3.799, "c": 11.508, "beta": 118.26}, "sites": [["Lu", "4i", 0.1221, 0, 0.4412], ["Lu", "4i", 0.129, 0, 0.9038], ["Lu", "4i", 0.3454, 0, 0.7956], ["Bi", "4i", 0.3824, 0, 0.3198], ["O", "4i", 0.0618, 0, 0.1873], ["O", "4i", 0.3109, 0, 0.5927], ["O", "4i", 0.3372, 0, 0.9855]], "relaxed_in": "r²SCAN", "before_relaxation": {"source": "a guess, made by putting other elements into another crystal's structure, and relaxing or resizing it with learned potentials", "space_group": "C2/m", "cell": {"a": 13.037, "b": 3.706, "c": 11.649, "beta": 118.35}, "sites": [["Lu", "4i", 0.1239, 0, 0.4431], ["Lu", "4i", 0.1272, 0, 0.9056], ["Lu", "4i", 0.3442, 0, 0.7957], ["Bi", "4i", 0.3845, 0, 0.3202], ["O", "4i", 0.0612, 0, 0.1851], ["O", "4i", 0.3104, 0, 0.594], ["O", "4i", 0.3333, 0, 0.9811]]}}, "notes_on_the_results": {"notes": ["With a gap as narrow as this crystal's, r²SCAN can put the wrong valley lowest, as it does in Ge.", "Through its 4 O, Lu1 shares edges with 4 Lu, and corners with 4 Lu (Lu–O–Lu 102 to 120°). Through their 4 O, Lu2 and Lu3 each share edges with 2 Lu, and corners with 8 Lu (Lu–O–Lu 100 to 119°). That count leaves out Bi.", "The relaxed crystal is itself among the listed phases, one built by analogy with a form of Gd₃BiO₃.", "No moments survive from a start with parallel spins.", "The band gap is indirect, from the zone-boundary point k = (0, 0, 0.5) to the zone-boundary point k = (0.5, 0.5, −0.5). The least direct gap lies at a point near k = (0.04, 0, 0.05). Here k is in the reciprocal axes of the conventional cell.", "Spin–orbit coupling changes the gap by at most a third, and on average narrows the direct gaps by under a third of the least one, so the bands are taken not to be inverted by it.", "In r²SCAN, a gap as narrow as this crystal's is often half the real one, or less."]}, "run_times": {"relaxation_and_ground_state": ["The learned potential PET-MAD, first guess at the structure, which DFT may not use (14 atoms): 14 s on 4 vCPUs (Intel Xeon).", "Our DFT code, r²SCAN single point, 5 runs (14 atoms): from 8 s (54 k-points, light settings) to 31 s (54 k-points, spin-polarised, light settings) on 4 vCPUs, summing to 97 s.", "Our DFT code, r²SCAN relaxation (14 atoms, 160 k-points, 6 steps): 15 s on 16 vCPUs (AMD EPYC).", "Our DFT code, r²SCAN single point with band energies, 2 runs (14 atoms, 108 k-points): 8 s (bands at 43 k-points) and 18 s (bands at 178 k-points) on 16 vCPUs (AMD EPYC).", "Our DFT code, r²SCAN+SOC single point with band energies, 2 runs (14 atoms, 54 k-points): 18 s (bands at 12 k-points) and 22 s (with a search for the band edges over many further k-points) on 16 vCPUs (AMD EPYC).", "Together these used 29 vCPU-minutes."]}}